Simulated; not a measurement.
{"formula": "Li2Si3O7", "space_group": "Pbcm", "property": "relaxed structure and formation energy", "method": {"name": "r²SCAN", "program": "dft", "known_error": "On oxides and halides in our tests, it missed measured formation enthalpies by 0.07 eV per atom and volumes by 1% on average. Its competing phases and elements may have used any of our builds. Put on one zero, their energies agreed within 0.13 meV per atom in nine of ten, but about one magnetic run in fifty ended in another state."}, "notes": ["A learned potential took the relaxation's first steps, and DFT finished it. No distortion of lower symmetry was looked for, except any that an order of spins or orbitals brings, so the crystal may be unstable against one.", "The hull is built from a list of measured and predicted phases of these elements, in the same method. Most of those were relaxed by a learned potential and then loosely by DFT, which in a few left the potential's cell as it was.", "A label such as Si1 counts that element's sites, in the structure's order.", "The formation energy is relative to bcc Li, diamond Si and O₂ molecules.", "The gap in r²SCAN is typically 20 to 30% too narrow, by our tests."], "structure": {"cell": {"a": 5.977, "b": 4.87, "c": 19.673}, "sites": [["Li", "8e", 0.1446, 0.0595, 0.0438], ["Si", "4d", 0.1514, 0.5824, 0.25], ["Si", "8e", 0.3536, 0.5546, 0.1039], ["O", "4d", 0.0758, 0.9011, 0.25], ["O", "8e", 0.1602, 0.0458, 0.5552], ["O", "8e", 0.2995, 0.5154, 0.1839], ["O", "8e", 0.4121, 0.6186, 0.5899]], "relaxed_in": "r²SCAN", "before_relaxation": {"source": "a measured one from the Crystallography Open Database", "space_group": "Pbcm", "cell": {"a": 5.997, "b": 4.869, "c": 19.648}, "sites": [["Li", "8e", 0.1465, 0.0567, 0.044], ["Si", "4d", 0.1507, 0.5798, 0.25], ["Si", "8e", 0.3539, 0.5536, 0.1044], ["O", "4d", 0.074, 0.897, 0.25], ["O", "8e", 0.1611, 0.0434, 0.5555], ["O", "8e", 0.2984, 0.5144, 0.1842], ["O", "8e", 0.4135, 0.6199, 0.5907]]}}, "values": {"formation_energy_eV_per_atom": -2.879, "energy_above_hull_meV_per_atom": 1, "cohesive_energy_eV_per_atom": 5.97, "band_gap_eV": 6.01, "gap_is_direct": false, "least_direct_gap_eV": 6.07, "density_g_per_cm3": 2.44, "volume_Å3_per_atom": 11.93, "magnetic_order": "none", "dimensions_of_bonding": 3, "is_polar": false, "nearest_neighbours_Å": {"Si–O": 1.58, "Li–O": 1.91}, "neighbours": {"Li": "4 O at 1.91 to 2.03 Å [LiO₄, with angles of 98 to 126°]", "Si1 and Si2": "4 O at 1.58 to 1.66 Å [SiO₄ tetrahedron, angles 106 to 114°]", "O1 and O3": "2 Si at 1.61 to 1.62 Å (139 to 151° apart)", "O2": "1 Si at 1.58 Å and 3 Li (1 at 1.91, 1 at 1.94 and 1 at 1.95 Å)", "O4": "2 Si at 1.65 and 1.66 Å (130° apart) and 1 Li at 2.03 Å"}, "shortest_distances_of_other_pairs_Å": {"Li–Li": 2.51, "Li–Si": 2.96, "Si–Si": 3.0}, "lowest_mixture_of_other_formulas": [{"formula": "Li2Si2O5", "space_group": "Ccc2", "share_of_atoms": 0.75, "formation_energy_eV_per_atom": -2.833, "structure_is_from": "the Materials Project"}, {"formula": "SiO2", "space_group": "P3_221", "share_of_atoms": 0.25, "formation_energy_eV_per_atom": -3.021, "structure_is_from": "the Materials Project"}], "energy_above_that_mixture_meV_per_atom": 1}, "measured": ["Measured at 298 K: a = 5.997 Å, b = 4.869 Å and c = 19.648 Å (Journal of Solid State Chemistry 180, 936, 2007; COD 1501470). The relaxed volume is 0.2% smaller. In the measured cell, the relaxed fractional coordinates put every atom within 0.03 Å of its measured place.", "Measured: volume 11.95 Å³/atom (298 K, diffraction)."], "notes_on_the_results": {"notes": ["Through its 4 O, Li shares edges with 2 Li, and corners with 2 Li (Li–O–Li 102°) and 5 Si. Through its 4 O, Si1 shares corners with 4 Si (Si–O–Si 139 to 151°). Through its 4 O, Si2 shares corners with 5 Li and 3 Si (Si–O–Si 130 to 151°).", "Learned potentials relaxed some other structures of this formula and put them higher, and DFT didn't calculate them. The nearest is in space group C2/c, and is estimated to lie about 115 meV per atom higher.", "The relaxed crystal is itself among the listed phases, one from the Materials Project, and the Materials Project or the COD lists a sample in its space group.", "No moments survive from a start with parallel spins.", "The band gap is indirect, from a point near k = (0.5, 0.33, 0) to Γ. The least direct gap lies at Γ. Here k is in the reciprocal axes of the conventional cell."]}, "run_times": {"relaxation_and_ground_state": ["The learned potential PET-MAD, first guess at the structure, which DFT may not use (48 atoms): 22 s on 4 vCPUs (AMD EPYC).", "r²SCAN single point, 2 runs (48 atoms): 13 s (16 k-points, spin-polarised) and 16 s (64 k-points) on 16 vCPUs (AMD EPYC).", "r²SCAN relaxation (48 atoms, 16 k-points, 5 steps): 12 s on 16 vCPUs (AMD EPYC).", "r²SCAN single point with band energies, 2 runs (48 atoms, 16 k-points): 19 s (bands at 35 k-points) and 25 s (bands at 43 k-points) on 16 vCPUs (AMD EPYC).", "Together these used 24 vCPU-minutes."]}}